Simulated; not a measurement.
{"formula": "BaGa2HfCl8", "space_group": "P2/m", "property": "Bader charges", "method": {"name": "r²SCAN+rVV10, with Bader's analysis of the density", "program": "our DFT code", "known_error": "In our tests on over 100 crystals, our DFT code's and VASP's mean charges of an element differed by 0.01 e in the median, and by about 0.3 e at most, in perchlorates, where our DFT code's match a calculation with all the electrons."}, "notes": ["Sites are numbered by element in the order of the structure's list, and are given only where an element's atoms differ by 0.05 e or more.", "A Bader charge is not an oxidation state: in a salt it's usually smaller, and in an alloy it also counts how the atoms share the space.", "Our own script averages the atoms' charges, and gives any maximum of the density on a bond between two like atoms of a non-metal or metalloid to those atoms.", "The values leave out spin–orbit coupling.", "The remaining notes are on the crystal's structure and ground state.", "The gap of a halide in r²SCAN+rVV10 is typically 25 to 35% too narrow, by our tests."], "caution": "The crystal's structure or ground state is in some doubt; see the notes after the results.", "values": {"mean_charges_e": {"Ba": 1.64, "Ga": 0.76, "Hf": 2.48, "Cl": -0.71}, "charges_of_unlike_sites_e": {"Cl1": -0.75, "Cl2": -0.67, "Cl3": -0.7}, "mean_basin_volumes_Å3": {"Ba": 27.8, "Ga": 24.3, "Hf": 11.5, "Cl": 31.5}}, "structure": {"cell": {"a": 5.84, "b": 8.759, "c": 7.262, "beta": 109.86}, "sites": [["Ba", "1a", 0, 0, 0], ["Ga", "2l", 0.5, 0.2443, 0.5], ["Hf", "1b", 0, 0.5, 0], ["Cl", "2m", 0.5363, 0, 0.2622], ["Cl", "2n", 0.4257, 0.5, 0.1968], ["Cl", "4o", 0.0523, 0.2972, 0.7788]], "relaxed_in": "r²SCAN+rVV10", "starting_structure": "a calculated one from the Alexandria database"}, "ground_state": {"method": "r²SCAN+rVV10", "program": "our DFT code", "energy_above_hull_meV_per_atom": 124, "magnetic_order": "none"}, "notes_on_the_results": {"notes": ["The basins leave out 3% of the cell, where the density is under 0.001 electrons per bohr³.", "The remaining notes are on the crystal's structure and ground state.", "The crystal's relaxation moved far from the starting structure."]}, "run_times": {"this_property": ["Our DFT code, r²SCAN+rVV10 single point with Bader charges (12 atoms, 120 k-points): 13 s on 16 vCPUs (Intel Xeon)."]}}